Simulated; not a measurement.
{"series": "Core levels after adsorption of NH3 on Si(100)", "what_changes": "how the surface is ended", "about": "These values are gathered from the members' own records, and the series may have further members that aren't given here. A pair of members is compared in the methods that have both. The methods disagree on it if two put it in opposite orders, each by more than any stated margin, and it's otherwise too close to tell if one is within that margin. Signs are counted likewise. A percentage is null where the mean size is within the margin. Agreement between methods doesn't show that they're right.", "quantities": [{"quantity": "N 1s binding energy from the clean face's vacuum level, in eV", "methods_and_checks": ["Plane-wave PAW DFT in VASP 6.6.1, as the difference of total energies with and without a core hole, corrected on a surface for the hole's periodic images. Each functional takes the same structure, which r²SCAN+rVV10 in our DFT code relaxed, mostly from a learned potential's proposal. Each element's binding energies are tied to one measured line, so the functionals' agreement on their size shows little, and it's their changes between members that test them. The runs have a frozen core, and on our test molecules r²SCAN's 2p shifts of Al, Si, P and S were on average 6 to 7% larger than all-electron PySCF's, by up to 0.6 eV, and some metals' were off by as large a share or more. A small shift whose initial- and final-state parts nearly cancel can be off by a larger one. A member with unlike atoms of an element gives the sort that its note names. Unless the quantity names an element, that atom can be of another element from one member to the next, as the one that binds comes first. Outside metals each face has its own zero, its vacuum level, so a change of binding energy between faces includes that of their potentials, and spectra wouldn't show it as it stands. Members can differ in their site and coverage, and their own records have the known errors."], "members": [{"member": "bare Si(100), with buckled dimers (p(2×2))", "note": "1s of N in NH3, bonded to 3 H, and to Si of the surface", "r²SCAN": 406.9, "HSE06": 406.89, "PBEsol": 406.69}, {"member": "Si(100)-(2×1), with one OH and one H on each dimer, and every OH on the same side of the row", "note": "1s of N in NH3 (which has no bond to the surface), bonded to 3 H", "r²SCAN": 404.19, "HSE06": 404.2, "PBEsol": 404.12}], "agreement": {"margin": 0.1, "all methods": {"on_each_member's_sign": {"agree": 2, "disagree": 0}, "on_each_pair's_order": {"agree": 1, "disagree": 0}}, "HSE06 against r²SCAN": {"on_each_member's_sign": {"agree": 2, "disagree": 0}, "on_each_pair's_order": {"agree": 1, "disagree": 0}, "mean_difference": 0.0, "mean_absolute_difference_as_percent_of_the_mean_size": 0.0, "mean_absolute_difference_in_changes_between_members_as_percent_of_their_mean_size": 0.7}, "PBEsol against r²SCAN": {"on_each_member's_sign": {"agree": 2, "disagree": 0}, "on_each_pair's_order": {"agree": 1, "disagree": 0}, "mean_difference": -0.14, "mean_absolute_difference_as_percent_of_the_mean_size": 0.0, "mean_absolute_difference_in_changes_between_members_as_percent_of_their_mean_size": 5.2}}}, {"quantity": "shift from free NH3's N bonded to 3 H, in eV", "methods_and_checks": ["Plane-wave PAW DFT in VASP 6.6.1, as the difference of total energies with and without a core hole, corrected on a surface for the hole's periodic images. Each functional takes the same structure, which r²SCAN+rVV10 in our DFT code relaxed, mostly from a learned potential's proposal. Each element's binding energies are tied to one measured line, so the functionals' agreement on their size shows little, and it's their changes between members that test them. The runs have a frozen core, and on our test molecules r²SCAN's 2p shifts of Al, Si, P and S were on average 6 to 7% larger than all-electron PySCF's, by up to 0.6 eV, and some metals' were off by as large a share or more. A small shift whose initial- and final-state parts nearly cancel can be off by a larger one. A member with unlike atoms of an element gives the sort that its note names. Unless the quantity names an element, that atom can be of another element from one member to the next, as the one that binds comes first. Outside metals each face has its own zero, its vacuum level, so a change of binding energy between faces includes that of their potentials, and spectra wouldn't show it as it stands. Members can differ in their site and coverage, and their own records have the known errors."], "members": [{"member": "bare Si(100), with buckled dimers (p(2×2))", "note": "1s of N in NH3, bonded to 3 H, and to Si of the surface; counted from free NH3's N bonded to 3 H", "r²SCAN": 1.38, "HSE06": 1.37, "PBEsol": 1.17}, {"member": "Si(100)-(2×1), with one OH and one H on each dimer, and every OH on the same side of the row", "note": "1s of N in NH3 (which has no bond to the surface), bonded to 3 H; counted from free NH3's N bonded to 3 H", "r²SCAN": -1.33, "HSE06": -1.32, "PBEsol": -1.4}], "agreement": {"margin": 0.1, "all methods": {"on_each_member's_sign": {"agree": 2, "disagree": 0}, "on_each_pair's_order": {"agree": 1, "disagree": 0}}, "HSE06 against r²SCAN": {"on_each_member's_sign": {"agree": 2, "disagree": 0}, "on_each_pair's_order": {"agree": 1, "disagree": 0}, "mean_difference": 0.0, "mean_absolute_difference_as_percent_of_the_mean_size": 0.7, "mean_absolute_difference_in_changes_between_members_as_percent_of_their_mean_size": 0.7}, "PBEsol against r²SCAN": {"on_each_member's_sign": {"agree": 2, "disagree": 0}, "on_each_pair's_order": {"agree": 1, "disagree": 0}, "mean_difference": -0.14, "mean_absolute_difference_as_percent_of_the_mean_size": 10.3, "mean_absolute_difference_in_changes_between_members_as_percent_of_their_mean_size": 5.2}}}]}